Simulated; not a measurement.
{"step": "SiH2CH3* → CH3* + SiH2*", "face": "CoSi₂(111)", "about": "Part of a network of reactions for the thermal atomic layer deposition of CoSi2 on itself. The slab was cut from the crystal at rev-vdW-DF2's lattice (a = 5.349 Å), and is 10.7 Å thick, with its lowest 50% of atoms held and Si outermost. In rev-vdW-DF2 it had the lowest surface energy of 18 endings of 9 low-index faces that aren't polar, each in its smallest cell, at chemical potentials midway between those of the film's equilibria with its two neighbouring solids. In rev-vdW-DF2's tests of this slab with Cl, CO and an adatom, a finer k-mesh than the energies' moved an energy of adsorption by up to 0.02 eV (1.6%), a wider cell (where the site was the same) by 0.01 eV (1.2%), and more held layers by 0.09 eV (7.5%), where the percentages are of those energies' mean size.", "method": "Plane-wave PAW DFT in our DFT code. rev-vdW-DF2 made the structures and vibrations, from starts that learned potentials proposed, and r²SCAN+rVV10, optB88-vdW and RPBE are single points on those structures. optB88-vdW is close kin to rev-vdW-DF2, so their agreement shows little, and RPBE has no dispersion, so it binds large fragments too weakly. A star marks what is adsorbed. Each fragment is alone in its cell on a clean face, where a film that grows is crowded and rough. Energies are electronic, with no zero-point energy unless they say so. The slab is Co36Si72, with its lowest 54 atoms held, in a cell of 1.12 nm² by 27.5 Å, with a dipole correction. Its k-mesh is 2×2 shifted for structures and 3×3 shifted for energies, which are extrapolated from a Gaussian smearing of 0.2 eV. Each energy had a search for lower electronic states. rev-vdW-DF2's also tested for a magnet, and the other methods have spin only where it found one. Wavenumbers are with the slab held still, so by the reduced mass the stretch of a bond to one of its atoms is too low, by up to about half where that atom is much the lighter. Reactants and products are each at their lowest found, and apart, from runs that aren't among those timed here. Atoms count as bonded within 1.22 times the sum of their covalent radii plus 0.1 Å, and hollows of different stacking aren't told apart.", "search": "The learned potential PET-MAD began 18 scans and 40 guesses with the bonds half made, and refined the lowest, which it also tried at 24 other places. Another learned potential climbed from 32 copies of the lowest tops. DFT tried 1 of the lowest paths, and a lower one may exist. Moves between sites and conformers are taken to be faster than the step. One calculator jumped between all these structures, which is the likely cause of any warning on its trajectory's energy.", "known_errors": ["Against 15 barriers of small molecules on Ru, Rh, Ir and NiAl, derived from measurements (three are those of functionals that match molecular beams, one of them RPBE), the mean absolute error was 0.41 eV (46% of the mean size) in rev-vdW-DF2, 0.50 (55%) in r²SCAN+rVV10, 0.35 (39%) in optB88-vdW and 0.16 (18%) in RPBE. On average rev-vdW-DF2 put the 7 from the gas 0.56 eV (77%) too low, the 5 splittings on the surface 0.29 eV (31%) too low and the 3 recombinations 0.28 eV (22%) too high. In rev-vdW-DF2, 29 differences between them of over 0.2 eV (0.87 on average) were 58% off, and 86% had the right sign. So rev-vdW-DF2 missed our pass mark (0.2 eV and 25%, with differences under 50% off and 85% right in sign). RPBE met it. Trends between faces are barely tested. No measured case had a halogen, a precursor or a large ligand, or was on Mo or a silicide.", "A random 162 steps were searched again on PET-MAD alone, about three times as hard and from another seed. In rev-vdW-DF2 its top was over 0.1 eV lower (about 14% of a typical barrier) in 24, and that much higher in 11. Only 10 of the lower ones were converged saddles that lead to the products, and those were at most 0.5 eV lower.", "As a test of the program alone, VASP made r²SCAN+rVV10 single points on the same structures for 1099 steps of smaller fragments without spin. Its barriers differed from our DFT code's by a mean 0.004 eV (0.6% of their mean size), and by at most 0.03."], "outcome": "The top is a saddle that was converged on DFT's forces, with a negative curvature along its mode. DFT relaxations from its two sides gave the structures before and after it. Those could stop at 0.05 eV/Å, so either may be a shelf and no true minimum.", "top_above_the_reactants_eV": {"rev-vdW-DF2": 0.69, "r²SCAN+rVV10": 0.61, "optB88-vdW": 0.76, "RPBE": 0.77, "range": "0.16 eV, 23% of their mean size (0.15 eV without RPBE)"}, "reaction_energy_eV": {"rev-vdW-DF2": -0.04, "r²SCAN+rVV10": -0.21, "optB88-vdW": -0.01, "RPBE": 0.04, "range": "0.25 eV, of values near zero (0.20 eV without RPBE)", "signs": "differ, but only by RPBE's"}, "rates": {"about": "By transition-state theory, at kT/h over the highest in free energy of the top and the two sides, with no tunnelling, diffusion or count of equivalent paths. Where two fragments meet, a constant is per site, and is to be multiplied by both coverages. The adsorbate's atoms vibrate harmonically on a rigid slab, with imaginary modes and those under 50 cm⁻¹ raised to that, which understates the entropy of what is loosely bound.", "°C": [200, 300, 400], "forward": {"rev-vdW-DF2_zero_point_change_to_the_top_eV": -0.02, "rev-vdW-DF2_prefactor_over_the_top_at_300_°C_per_s": "6.6e+11", "log10_rate_constant_per_s": {"rev-vdW-DF2": [4.6, 5.9, 6.8], "r²SCAN+rVV10": [5.5, 6.6, 7.4], "optB88-vdW": [3.9, 5.3, 6.3], "RPBE": [3.8, 5.2, 6.2], "range": [1.7, 1.4, 1.2], "range_without_RPBE": [1.6, 1.3, 1.1]}}, "backward": {"rev-vdW-DF2_zero_point_change_to_the_top_eV": 0.0, "rev-vdW-DF2_prefactor_over_the_top_at_300_°C_per_s": "1.9e+12", "log10_rate_constant_per_s": {"rev-vdW-DF2": [4.5, 5.8, 6.8], "r²SCAN+rVV10": [3.5, 5.0, 6.1], "optB88-vdW": [4.1, 5.5, 6.5], "RPBE": [4.4, 5.8, 6.7], "range": [1.0, 0.8, 0.7], "range_without_RPBE": [1.0, 0.8, 0.7]}}}, "in_rev-vdW-DF2": {"apart": {"SiH2CH3*": "Si to 1 Co and 1 Si", "CH3*": "C to 1 Si", "SiH2*": "Si to 1 Co and 2 Si"}, "along_the_path": {"before": {"eV_against_the_top_on_the_structures_mesh": -0.69, "parting_C1–Si5_Å": 1.9, "bonded": "Si to 1 Co and 1 Si"}, "top": {"eV_against_the_top_on_the_structures_mesh": 0.0, "parting_C1–Si5_Å": 2.24, "bonded": "C to 1 Si; Si to 1 Co and 2 Si"}, "after": {"eV_against_the_top_on_the_structures_mesh": -0.62, "parting_C1–Si5_Å": 3.49, "bonded": "C to 1 Si; Si to 1 Co and 2 Si"}}, "at_the_top": {"bonds_to_the_slab_Å": {"C1–Si(s)": [2.13], "Si5–Co(s)": [2.23], "Si5–Si(s)": [2.46, 2.81]}, "own_bonds_Å": {"C1–H2": 1.1, "C1–H3": 1.1, "C1–H4": 1.1, "C1–Si5": 2.24, "Si5–H6": 1.5, "Si5–H7": 1.5}, "bader_charge_e": -0.12, "bader_charges_e": {"C1": -0.71, "H2": 0.05, "H3": 0.07, "H4": 0.05, "Si5": 1.71, "H6": -0.64, "H7": -0.63}, "work_function_eV": {"clean": 5.15, "with_it": 4.61}, "d_band_centre_of_the_bonded_atoms_when_clean_eV": -1.26, "largest_move_of_a_slab_atom_Å": 0.18, "wavenumbers_cm-1": "165i 92 118 166 232 331 373 470 613 682 725 757 911 1195 1359 1381 2108 2124 2913 2958 3051", "structure_Å": "C1 0.00 0.00 2.19; H2 -0.63 -0.87 2.44; H3 1.03 -0.35 2.01; H4 0.11 0.67 3.06; Si5 -1.46 1.62 1.67; H6 -0.59 2.70 2.24; H7 -2.37 1.14 2.75; Si(s) -0.06 0.36 0.09; Co(s) -1.99 1.54 -0.50; Si(s) -2.04 3.80 -0.02"}}, "run_times": ["a search for a fragment's poses with the learned potential PET-MAD (115 atoms): 251 s on 16 vCPUs (AMD EPYC).", "a search for a step's saddles with the learned potential PET-MAD (115 atoms): 1,986 s on 16 vCPUs (AMD EPYC).", "rev-vdW-DF2 search for a saddle and its ends in our DFT code, with the learned potential PET-MAD choosing the steps (115 atoms): 673 s on 16 vCPUs (AMD EPYC).", "rev-vdW-DF2 relaxation of a slab in our DFT code (108 atoms): 32 s on 16 vCPUs (AMD EPYC).", "rev-vdW-DF2 single point on a slab in our DFT code, with a search for lower electronic states, 3 runs (108 to 115 atoms): 19 to 343 s each on 16 vCPUs (AMD EPYC).", "r²SCAN+rVV10 single point on a slab in our DFT code, with a search for lower electronic states, 2 runs (108 to 115 atoms): 115 to 249 s each on 16 vCPUs (AMD EPYC).", "optB88-vdW single point on a slab in our DFT code, with a search for lower electronic states, 2 runs (108 to 115 atoms): 45 to 77 s each on 16 vCPUs (AMD EPYC).", "RPBE single point on a slab in our DFT code, with a search for lower electronic states, 2 runs (108 to 115 atoms): 34 to 51 s each on 16 vCPUs (AMD EPYC).", "searches for saddles and their ends with a learned potential, and not DFT (115 atoms): 11 s on one shared H100.", "rev-vdW-DF2 force constants of an adsorbate by finite differences in our DFT code, 2 runs (115 atoms): 364 to 543 s each on 16 vCPUs (AMD EPYC)."]}